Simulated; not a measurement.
{"formula": "C9H11N3O3S2", "space_group": "P-1", "property": "Bader charges", "method": {"name": "r²SCAN+rVV10, with Bader's analysis of the density", "program": "our DFT code", "known_error": "In our tests on over 100 crystals, our DFT code's and VASP's mean charges of an element differed by 0.01 e in the median, and by about 0.3 e at most, in perchlorates, where our DFT code's match a calculation with all the electrons."}, "notes": ["Sites are numbered by element in the order of the structure's list, and are given only where an element's atoms differ by 0.05 e or more.", "A Bader charge is not an oxidation state: in a salt it's usually smaller, and in an alloy it also counts how the atoms share the space.", "Our own script averages the atoms' charges, and gives any maximum of the density on a bond between two like atoms of a non-metal or metalloid to those atoms.", "The remaining notes are on the crystal's structure and ground state.", "In a crystal of molecules, the gap in r²SCAN+rVV10 was typically 35 to 45% narrower than by G₀W₀ in our tests."], "structure": {"cell": {"a": 8.317, "b": 8.3, "c": 8.957, "alpha": 87.09, "beta": 74.63, "gamma": 64.71}, "sites": [["C", "2i", 0.0063, 0.2663, 0.464], ["C", "2i", 0.0167, 0.6905, 0.2863], ["C", "2i", 0.1014, 0.666, 0.1267], ["C", "2i", 0.1607, 0.2775, 0.4845], ["C", "2i", 0.2717, 0.6668, 0.0752], ["C", "2i", 0.2757, 0.7181, 0.3369], ["C", "2i", 0.3589, 0.6926, 0.1812], ["C", "2i", 0.3685, 1.0077, 0.8575], ["C", "2i", 0.4622, 0.0371, 0.2783], ["H", "2i", 0.0306, 0.6484, 0.048], ["H", "2i", 0.2453, 0.4696, 0.6834], ["H", "2i", 0.264, 0.9792, 0.8274], ["H", "2i", 0.3063, 0.1498, 0.8929], ["H", "2i", 0.3387, 0.6486, 0.952], ["H", "2i", 0.3546, 0.6124, 0.6513], ["H", "2i", 0.3339, 0.7424, 0.4233], ["H", "2i", 0.3536, 0.0173, 0.2469], ["H", "2i", 0.4043, 0.9344, 0.9574], ["H", "2i", 0.4934, 0.693, 0.1403], ["H", "2i", 0.493, 0.9628, 0.3793], ["O", "2i", 0.0762, 0.9164, 0.7044], ["O", "2i", 0.0979, 0.2599, 0.1749], ["O", "2i", 0.4754, 0.2974, 0.433], ["N", "2i", 0.1076, 0.7145, 0.3876], ["N", "2i", 0.147, 0.3046, 0.6351], ["N", "2i", 0.2409, 0.5915, 0.7073], ["S", "2i", 0.048, 0.757, 0.7059], ["S", "2i", 0.3593, 0.2729, 0.3405]], "relaxed_in": "r²SCAN+rVV10", "starting_structure": "a measured one from the Crystallography Open Database"}, "values": {"mean_charges_e": {"C": 0.2, "H": 0.16, "O": -1.37, "N": -1.36, "S": 2.34}, "charges_of_unlike_sites_e": {"C1": 0.21, "C2": 0.94, "C3": 0.04, "C4": 0.39, "C5": -0.01, "C6": 0.39, "C7": 0.01, "C8": -0.02, "C9": -0.14, "H1": 0.12, "H2": 0.5, "H3": 0.07, "H4": 0.04, "H5": 0.08, "H6": 0.51, "H7": 0.15, "H8": 0.07, "H9": 0.01, "H10": 0.07, "H11": 0.08, "N1": -1.34, "N2": -1.24, "N3": -1.5, "S1": 3.33, "S2": 1.34}, "mean_basin_volumes_Å3": {"C": 9.8, "H": 5.5, "O": 17.7, "N": 13.8, "S": 10.3}}, "ground_state": {"method": "r²SCAN+rVV10", "program": "our DFT code", "energy_above_hull_meV_per_atom": 263, "magnetic_order": "none"}, "notes_on_the_results": {"notes": ["The remaining notes are on the crystal's structure and ground state.", "Its volume ends 6% smaller than in the measured structure from which it began. The calculation leaves out thermal and zero-point expansion."]}, "run_times": {"this_property": ["Our DFT code, r²SCAN+rVV10 single point with Bader charges (56 atoms, 100 k-points): 24 s on 16 vCPUs (AMD EPYC)."]}}